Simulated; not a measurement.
{"formula": "Rb2LiGaBr6", "space_group": "Fm-3m", "property": "effective masses", "method": {"name": "r²SCAN+rVV10 without spin–orbit coupling or phonons, as the bare bands' conductivity masses, averaged over each edge's carriers at 300 K", "program": "The DFT code and BoltzTraP2 26.3.1", "known_error": "In our tests against HSE06 with spin–orbit coupling, r²SCAN's mean masses were 8% off for the electrons of 12 semiconductors and 13% off for the holes of nine, which were mostly too light."}, "notes": ["The distance to the next band is the least at one k-point, among the states within 0.1 eV of the edge.", "Spin–orbit coupling splits a degenerate valence top, and in our tests on nine cubic crystals made the holes' density-of-states mass 1.8 times lighter.", "The remaining notes are on the crystal's structure and ground state.", "The gap of a halide in r²SCAN+rVV10 is typically 25 to 35% too narrow, by our tests."], "structure": {"cell": {"a": 10.472}, "sites": [["Rb", "8c", 0.25, 0.25, 0.25], ["Li", "4a", 0, 0, 0], ["Ga", "4b", 0.5, 0.5, 0.5], ["Br", "24e", 0.2579, 0, 0]], "relaxed_in": "r²SCAN+rVV10", "starting_structure": "a calculated one from the Open Quantum Materials Database"}, "values": {"electron_mass_mₑ": 0.38, "electron_density_of_states_mass_mₑ": 0.37, "effective_density_of_conduction_states_at_300_K_per_cm3": 5.6e+18, "conduction_bottom_at": "Γ", "distance_to_the_next_conduction_band_eV": 3.53, "hole_mass_mₑ": 1.4, "hole_density_of_states_mass_mₑ": 5.6, "effective_density_of_valence_states_at_300_K_per_cm3": 3.3e+20, "valence_top_at": "Γ", "distance_to_the_next_valence_band_eV": 0.0}, "ground_state": {"method": "r²SCAN+rVV10", "program": "dft", "energy_above_hull_meV_per_atom": 61, "magnetic_order": "none"}, "notes_on_the_results": {"notes": ["Three bands meet at the valence top, to within 5 meV."]}, "run_times": {"this_property": ["r²SCAN+rVV10 single point with band energies, 2 runs (10 atoms, 3×3×3 k-mesh): 7 s (bands at 10 k-points) and 9 s (bands at 16 k-points) on 4 vCPUs (Intel Xeon).", "r²SCAN+rVV10 single point with band energies, 4 runs (10 atoms, 3×3×3 k-mesh): from 5 s (bands at 84 k-points) to 13 s (bands at 320 k-points) on 16 vCPUs (Intel Xeon), summing to 33 s.", "BoltzTraP2, band interpolation and Boltzmann transport (10 atoms, 4 bands, 243 irreducible k-points): 7 s on 4 vCPUs (Intel Xeon).", "Together these used 10 vCPU-minutes."]}}